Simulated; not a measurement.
{"series": "XPS lines: F, at the vacancy that O257 leaves in a stack of amorphous HfO₂ on amorphous InGa₃Zn₂O₈, and in stacks made from the same glass, by the channel's share of In among In and Ga", "what_changes": "the channel's share of In among In and Ga, and with it the glass's own bonds and built-in field, as it rearranged when its cations were replaced. So a change between members is partly an accident of this small cell, and needn't have the sign of the mean over a film. The atom with the hole differs too, as each member says", "about": "These values are gathered from the members' own records, and the series may have further members that aren't given here. A pair of members is compared in the methods that have both. The methods disagree on it if two put it in opposite orders, each by more than any stated margin, and it's otherwise too close to tell if one is within that margin. Signs are counted likewise. A percentage is null where the mean size is within the margin. Agreement between methods doesn't show that they're right.", "quantities": [{"quantity": "the added atom's F 1s binding energy from the valence edge of the first layer, in eV, with the defect in charge +1", "methods_and_checks": [{"for": ["25%: a vacancy of O, with F (built at O257), 0.8 Å into the amorphous InGa₃Zn₂O₈ from interface 1: F261, added, with bonds to one Ga, one Hf and one Zn"], "about": "XPS binding energies by ΔSCF in VASP 6.6.1, with plane waves to 420 eV and PAW potentials, in the screened hybrid HSE06, the meta-GGA r²SCAN and the GGA PBEsol, each self-consistent. A binding energy is the total energy with one core electron taken from one atom, less the ground state's, with the atoms held. The valence electrons relax about the hole. The hole is spherical and has no spin, and the other core electrons are frozen, so there are no multiplets, spin–orbit splittings, satellites or widths. The structures were relaxed beforehand in our DFT code's HSE06. The runs have the one k-point (¼, ¼, ¼). The electron leaves the cell, and the hole's periodic images are removed by this study's own solution of Komsa and Pasquarello's model, with the layers' calculated optical permittivities. That leaves a lone hole at its nearest interface, with the thick layer on each side going on for ever, and with any layer of under 8.5 Å between them as it is. No layer has free carriers. The defect has the lowest form that a search found near its site, from starts that were built by rule or proposed by learned potentials. It's named as it was built, and its bonds show what it became. Only a few of the added and near atoms have a hole. Most near ones were picked for a bond to an added atom or for the largest change of their potential in our DFT code, so they aren't typical. Each charge has the spin that a search for lower electronic states found in our DFT code, and keeps it with the hole. Of the charges that stayed at the defect, those given are up to three that HSE06 has lowest as the Fermi level crosses the upper half of the gap of amorphous InGa₃Zn₂O₈, with the one at its top, and the neutral one of a bare O vacancy. None under −4 was tried, and those over +4 only for some impurities and added protons. The defect's own images are removed by that model too, with static permittivities, and its cell is lined up with the clean stack at the far atoms. Each binding energy is calculated as a difference from the same line in a gas, and put on an absolute scale by the measured F 1s at 694.23 eV in HF (as given in Huang, J. Chem. Theory Comput., 20, 7990, 2024). A shift uses no measured value. The valence edge of amorphous InGa₃Zn₂O₈ is its bulk's, at the layer's middle in the clean stack, in each functional's own bands, and a crystal's includes spin–orbit coupling. Its distance from this cell's last filled level is our DFT code's, with r²SCAN's for PBEsol. A measurement from the Fermi level is higher by that level's height over the edge. Against measurements, this study's HSE06 values (r²SCAN's at metals) were off on average by 0.32 eV (28.4%) in 55 shifts of atoms at interfaces or defects (with the right sign in 50 of the 51 of 0.3 eV or more), 0.33 eV (12.1%) in 16 shifts between layers (with the right sign in 16 of the 16 of 0.3 eV or more) and 0.42 eV (42% of a typical shift of 1 eV) in 38 lines counted from another element's or from a metal's Fermi level. Our marks are 25% with nine right signs in ten for each of the first two groups, and 0.5 eV for the third. By those, the first misses. Without GeO₂'s values, whose miss led us to change Ge's PAW file, the first group was 0.29 eV (26.6%) off, and the first misses. 49 more measured values have no calculated one. A measured peak's assignment to a bonding is itself often inferred, and some were measured on another shell, as Ga's and Ge's 3d. As a test of the frozen core, HSE06's shifts between gas molecules were set against all-electron ΔSCF in PySCF: F 1s was, on average over 9 shifts, 0.05 eV (3%) off, mostly too large. Each value is one atom's, in one small model, and atoms of one bonding differ by a few tenths of an eV in a glass. The core is frozen but for the hole."}, {"for": ["50%: a vacancy of O, with F (built at O257), 0.8 Å into the amorphous InGaZnO₄ from interface 1: F261, added, with bonds to one Ga, one Hf and one Zn"], "about": "XPS binding energies by ΔSCF in VASP 6.6.1, with plane waves to 420 eV and PAW potentials, in the screened hybrid HSE06, the meta-GGA r²SCAN and the GGA PBEsol, each self-consistent. A binding energy is the total energy with one core electron taken from one atom, less the ground state's, with the atoms held. The valence electrons relax about the hole. The hole is spherical and has no spin, and the other core electrons are frozen, so there are no multiplets, spin–orbit splittings, satellites or widths. The structures were relaxed beforehand in our DFT code's HSE06. The runs have the one k-point (¼, ¼, ¼). The electron leaves the cell, and the hole's periodic images are removed by this study's own solution of Komsa and Pasquarello's model, with the layers' calculated optical permittivities. That leaves a lone hole at its nearest interface, with the thick layer on each side going on for ever, and with any layer of under 8.5 Å between them as it is. No layer has free carriers. The defect has the lowest form that a search found near its site, from starts that were built by rule or proposed by learned potentials. It's named as it was built, and its bonds show what it became. Only a few of the added and near atoms have a hole. Most near ones were picked for a bond to an added atom or for the largest change of their potential in our DFT code, so they aren't typical. Each charge has the spin that a search for lower electronic states found in our DFT code, and keeps it with the hole. Of the charges that stayed at the defect, those given are up to three that HSE06 has lowest as the Fermi level crosses the upper half of the gap of amorphous InGaZnO₄, with the one at its top, and the neutral one of a bare O vacancy. None under −4 was tried, and those over +4 only for some impurities and added protons. The defect's own images are removed by that model too, with static permittivities, and its cell is lined up with the clean stack at the far atoms. Each binding energy is calculated as a difference from the same line in a gas, and put on an absolute scale by the measured F 1s at 694.23 eV in HF (as given in Huang, J. Chem. Theory Comput., 20, 7990, 2024). A shift uses no measured value. The valence edge of amorphous InGaZnO₄ is its bulk's, at the layer's middle in the clean stack, in each functional's own bands, and a crystal's includes spin–orbit coupling. Its distance from this cell's last filled level is our DFT code's, with r²SCAN's for PBEsol. A measurement from the Fermi level is higher by that level's height over the edge. Against measurements, this study's HSE06 values (r²SCAN's at metals) were off on average by 0.32 eV (28.4%) in 55 shifts of atoms at interfaces or defects (with the right sign in 50 of the 51 of 0.3 eV or more), 0.33 eV (12.1%) in 16 shifts between layers (with the right sign in 16 of the 16 of 0.3 eV or more) and 0.42 eV (42% of a typical shift of 1 eV) in 38 lines counted from another element's or from a metal's Fermi level. Our marks are 25% with nine right signs in ten for each of the first two groups, and 0.5 eV for the third. By those, the first misses. Without GeO₂'s values, whose miss led us to change Ge's PAW file, the first group was 0.29 eV (26.6%) off, and the first misses. 49 more measured values have no calculated one. A measured peak's assignment to a bonding is itself often inferred, and some were measured on another shell, as Ga's and Ge's 3d. As a test of the frozen core, HSE06's shifts between gas molecules were set against all-electron ΔSCF in PySCF: F 1s was, on average over 9 shifts, 0.05 eV (3%) off, mostly too large. Each value is one atom's, in one small model, and atoms of one bonding differ by a few tenths of an eV in a glass. The core is frozen but for the hole."}, {"for": ["75%: a vacancy of O, with F (built at O257), 0.6 Å into the amorphous In₃GaZn₂O₈ from interface 1: F261, added, with bonds to one Ga, one Hf and one Zn"], "about": "XPS binding energies by ΔSCF in VASP 6.6.1, with plane waves to 420 eV and PAW potentials, in the screened hybrid HSE06, the meta-GGA r²SCAN and the GGA PBEsol, each self-consistent. A binding energy is the total energy with one core electron taken from one atom, less the ground state's, with the atoms held. The valence electrons relax about the hole. The hole is spherical and has no spin, and the other core electrons are frozen, so there are no multiplets, spin–orbit splittings, satellites or widths. The structures were relaxed beforehand in our DFT code's HSE06. The runs have the one k-point (¼, ¼, ¼). The electron leaves the cell, and the hole's periodic images are removed by this study's own solution of Komsa and Pasquarello's model, with the layers' calculated optical permittivities. That leaves a lone hole at its nearest interface, with the thick layer on each side going on for ever, and with any layer of under 8.5 Å between them as it is. No layer has free carriers. The defect has the lowest form that a search found near its site, from starts that were built by rule or proposed by learned potentials. It's named as it was built, and its bonds show what it became. Only a few of the added and near atoms have a hole. Most near ones were picked for a bond to an added atom or for the largest change of their potential in our DFT code, so they aren't typical. Each charge has the spin that a search for lower electronic states found in our DFT code, and keeps it with the hole. Of the charges that stayed at the defect, those given are up to three that HSE06 has lowest as the Fermi level crosses the upper half of the gap of amorphous In₃GaZn₂O₈, with the one at its top, and the neutral one of a bare O vacancy. None under −4 was tried, and those over +4 only for some impurities and added protons. The defect's own images are removed by that model too, with static permittivities, and its cell is lined up with the clean stack at the far atoms. Each binding energy is calculated as a difference from the same line in a gas, and put on an absolute scale by the measured F 1s at 694.23 eV in HF (as given in Huang, J. Chem. Theory Comput., 20, 7990, 2024). A shift uses no measured value. The valence edge of amorphous In₃GaZn₂O₈ is its bulk's, at the layer's middle in the clean stack, in each functional's own bands, and a crystal's includes spin–orbit coupling. Its distance from this cell's last filled level is our DFT code's, with r²SCAN's for PBEsol. A measurement from the Fermi level is higher by that level's height over the edge. Against measurements, this study's HSE06 values (r²SCAN's at metals) were off on average by 0.32 eV (28.4%) in 55 shifts of atoms at interfaces or defects (with the right sign in 50 of the 51 of 0.3 eV or more), 0.33 eV (12.1%) in 16 shifts between layers (with the right sign in 16 of the 16 of 0.3 eV or more) and 0.42 eV (42% of a typical shift of 1 eV) in 38 lines counted from another element's or from a metal's Fermi level. Our marks are 25% with nine right signs in ten for each of the first two groups, and 0.5 eV for the third. By those, the first misses. Without GeO₂'s values, whose miss led us to change Ge's PAW file, the first group was 0.29 eV (26.6%) off, and the first misses. 49 more measured values have no calculated one. A measured peak's assignment to a bonding is itself often inferred, and some were measured on another shell, as Ga's and Ge's 3d. As a test of the frozen core, HSE06's shifts between gas molecules were set against all-electron ΔSCF in PySCF: F 1s was, on average over 9 shifts, 0.05 eV (3%) off, mostly too large. Each value is one atom's, in one small model, and atoms of one bonding differ by a few tenths of an eV in a glass. The core is frozen but for the hole."}], "members": [{"member": "25%: a vacancy of O, with F (built at O257), 0.8 Å into the amorphous InGa₃Zn₂O₈ from interface 1: F261, added, with bonds to one Ga, one Hf and one Zn", "note": "With the defect in charge +1, 5 bonds beyond the defect's own atoms have formed or broken, so the changes include a rearrangement of the stack.", "HSE06": 683.37, "r²SCAN": 684.22, "PBEsol": 684.28}, {"member": "50%: a vacancy of O, with F (built at O257), 0.8 Å into the amorphous InGaZnO₄ from interface 1: F261, added, with bonds to one Ga, one Hf and one Zn", "note": "With the defect in charge +1, Zn57 lies 2.0 Å from its own site in the clean stack; 19 bonds beyond the defect's own atoms have formed or broken, so the changes include a rearrangement of the stack.", "HSE06": 682.46, "r²SCAN": 683.31, "PBEsol": 683.4}, {"member": "75%: a vacancy of O, with F (built at O257), 0.6 Å into the amorphous In₃GaZn₂O₈ from interface 1: F261, added, with bonds to one Ga, one Hf and one Zn", "note": "With the defect in charge +1, 5 bonds beyond the defect's own atoms have formed or broken, so the changes include a rearrangement of the stack.", "HSE06": 683.29, "r²SCAN": 684.18, "PBEsol": 684.27}], "agreement": {"margin": 0.1, "all methods": {"on_each_member's_sign": {"agree": 3, "disagree": 0}, "on_each_pair's_order": {"agree": 2, "disagree": 0, "too_close_to_tell": 1}}, "r²SCAN against HSE06": {"on_each_member's_sign": {"agree": 3, "disagree": 0}, "on_each_pair's_order": {"agree": 2, "disagree": 0, "too_close_to_tell": 1}, "mean_difference": 0.863, "mean_absolute_difference_as_percent_of_the_mean_size": 0.1, "mean_absolute_difference_in_changes_between_members_as_percent_of_their_mean_size": 4.4}, "PBEsol against HSE06": {"on_each_member's_sign": {"agree": 3, "disagree": 0}, "on_each_pair's_order": {"agree": 2, "disagree": 0, "too_close_to_tell": 1}, "mean_difference": 0.943, "mean_absolute_difference_as_percent_of_the_mean_size": 0.1, "mean_absolute_difference_in_changes_between_members_as_percent_of_their_mean_size": 7.7}}}, {"quantity": "the change that the defect makes in an atom's O 1s binding energy, in eV, with the defect in charge +1", "methods_and_checks": [{"for": ["25%: a vacancy of O, with F (built at O257), 0.8 Å into the amorphous InGa₃Zn₂O₈ from interface 1: O191, 3.0 Å from the defect's centre, with bonds to one Ga, one In and one Zn"], "about": "XPS binding energies by ΔSCF in VASP 6.6.1, with plane waves to 420 eV and PAW potentials, in the screened hybrid HSE06, the meta-GGA r²SCAN and the GGA PBEsol, each self-consistent. A binding energy is the total energy with one core electron taken from one atom, less the ground state's, with the atoms held. The valence electrons relax about the hole. The hole is spherical and has no spin, and the other core electrons are frozen, so there are no multiplets, spin–orbit splittings, satellites or widths. The structures were relaxed beforehand in our DFT code's HSE06. The runs have the one k-point (¼, ¼, ¼). The electron leaves the cell, and the hole's periodic images are removed by this study's own solution of Komsa and Pasquarello's model, with the layers' calculated optical permittivities. That leaves a lone hole at its nearest interface, with the thick layer on each side going on for ever, and with any layer of under 8.5 Å between them as it is. No layer has free carriers. The defect has the lowest form that a search found near its site, from starts that were built by rule or proposed by learned potentials. It's named as it was built, and its bonds show what it became. Only a few of the added and near atoms have a hole. Most near ones were picked for a bond to an added atom or for the largest change of their potential in our DFT code, so they aren't typical. Each charge has the spin that a search for lower electronic states found in our DFT code, and keeps it with the hole. Of the charges that stayed at the defect, those given are up to three that HSE06 has lowest as the Fermi level crosses the upper half of the gap of amorphous InGa₃Zn₂O₈, with the one at its top, and the neutral one of a bare O vacancy. None under −4 was tried, and those over +4 only for some impurities and added protons. The defect's own images are removed by that model too, with static permittivities, and its cell is lined up with the clean stack at the far atoms. Each binding energy is calculated as a difference from the same line in a gas, and put on an absolute scale by the measured O 1s at 539.9 eV in H₂O (as given in Huang, J. Chem. Theory Comput., 20, 7990, 2024). A shift uses no measured value. The valence edge of amorphous InGa₃Zn₂O₈ is its bulk's, at the layer's middle in the clean stack, in each functional's own bands, and a crystal's includes spin–orbit coupling. Its distance from this cell's last filled level is our DFT code's, with r²SCAN's for PBEsol. A measurement from the Fermi level is higher by that level's height over the edge. Against measurements, this study's HSE06 values (r²SCAN's at metals) were off on average by 0.32 eV (28.4%) in 55 shifts of atoms at interfaces or defects (with the right sign in 50 of the 51 of 0.3 eV or more), 0.33 eV (12.1%) in 16 shifts between layers (with the right sign in 16 of the 16 of 0.3 eV or more) and 0.42 eV (42% of a typical shift of 1 eV) in 38 lines counted from another element's or from a metal's Fermi level. Our marks are 25% with nine right signs in ten for each of the first two groups, and 0.5 eV for the third. By those, the first misses. Without GeO₂'s values, whose miss led us to change Ge's PAW file, the first group was 0.29 eV (26.6%) off, and the first misses. 49 more measured values have no calculated one. A measured peak's assignment to a bonding is itself often inferred, and some were measured on another shell, as Ga's and Ge's 3d. Of the shifts in the first two groups, O's 12 were 0.50 eV (32.1%) off. As a test of the frozen core, HSE06's shifts between gas molecules were set against all-electron ΔSCF in PySCF: O 1s was, on average over 15 shifts, 0.02 eV (1%) off. Each value is one atom's, in one small model, and atoms of one bonding differ by a few tenths of an eV in a glass. The core is frozen but for the hole."}, {"for": ["50%: a vacancy of O, with F (built at O257), 0.8 Å into the amorphous InGaZnO₄ from interface 1: O85, 3.8 Å from the defect's centre, with bonds to two Zn and one In"], "about": "XPS binding energies by ΔSCF in VASP 6.6.1, with plane waves to 420 eV and PAW potentials, in the screened hybrid HSE06, the meta-GGA r²SCAN and the GGA PBEsol, each self-consistent. A binding energy is the total energy with one core electron taken from one atom, less the ground state's, with the atoms held. The valence electrons relax about the hole. The hole is spherical and has no spin, and the other core electrons are frozen, so there are no multiplets, spin–orbit splittings, satellites or widths. The structures were relaxed beforehand in our DFT code's HSE06. The runs have the one k-point (¼, ¼, ¼). The electron leaves the cell, and the hole's periodic images are removed by this study's own solution of Komsa and Pasquarello's model, with the layers' calculated optical permittivities. That leaves a lone hole at its nearest interface, with the thick layer on each side going on for ever, and with any layer of under 8.5 Å between them as it is. No layer has free carriers. The defect has the lowest form that a search found near its site, from starts that were built by rule or proposed by learned potentials. It's named as it was built, and its bonds show what it became. Only a few of the added and near atoms have a hole. Most near ones were picked for a bond to an added atom or for the largest change of their potential in our DFT code, so they aren't typical. Each charge has the spin that a search for lower electronic states found in our DFT code, and keeps it with the hole. Of the charges that stayed at the defect, those given are up to three that HSE06 has lowest as the Fermi level crosses the upper half of the gap of amorphous InGaZnO₄, with the one at its top, and the neutral one of a bare O vacancy. None under −4 was tried, and those over +4 only for some impurities and added protons. The defect's own images are removed by that model too, with static permittivities, and its cell is lined up with the clean stack at the far atoms. Each binding energy is calculated as a difference from the same line in a gas, and put on an absolute scale by the measured O 1s at 539.9 eV in H₂O (as given in Huang, J. Chem. Theory Comput., 20, 7990, 2024). A shift uses no measured value. The valence edge of amorphous InGaZnO₄ is its bulk's, at the layer's middle in the clean stack, in each functional's own bands, and a crystal's includes spin–orbit coupling. Its distance from this cell's last filled level is our DFT code's, with r²SCAN's for PBEsol. A measurement from the Fermi level is higher by that level's height over the edge. Against measurements, this study's HSE06 values (r²SCAN's at metals) were off on average by 0.32 eV (28.4%) in 55 shifts of atoms at interfaces or defects (with the right sign in 50 of the 51 of 0.3 eV or more), 0.33 eV (12.1%) in 16 shifts between layers (with the right sign in 16 of the 16 of 0.3 eV or more) and 0.42 eV (42% of a typical shift of 1 eV) in 38 lines counted from another element's or from a metal's Fermi level. Our marks are 25% with nine right signs in ten for each of the first two groups, and 0.5 eV for the third. By those, the first misses. Without GeO₂'s values, whose miss led us to change Ge's PAW file, the first group was 0.29 eV (26.6%) off, and the first misses. 49 more measured values have no calculated one. A measured peak's assignment to a bonding is itself often inferred, and some were measured on another shell, as Ga's and Ge's 3d. Of the shifts in the first two groups, O's 12 were 0.50 eV (32.1%) off. As a test of the frozen core, HSE06's shifts between gas molecules were set against all-electron ΔSCF in PySCF: O 1s was, on average over 15 shifts, 0.02 eV (1%) off. Each value is one atom's, in one small model, and atoms of one bonding differ by a few tenths of an eV in a glass. The core is frozen but for the hole."}, {"for": ["75%: a vacancy of O, with F (built at O257), 0.6 Å into the amorphous In₃GaZn₂O₈ from interface 1: O191, 3.0 Å from the defect's centre, with bonds to one Ga, one In and one Zn"], "about": "XPS binding energies by ΔSCF in VASP 6.6.1, with plane waves to 420 eV and PAW potentials, in the screened hybrid HSE06, the meta-GGA r²SCAN and the GGA PBEsol, each self-consistent. A binding energy is the total energy with one core electron taken from one atom, less the ground state's, with the atoms held. The valence electrons relax about the hole. The hole is spherical and has no spin, and the other core electrons are frozen, so there are no multiplets, spin–orbit splittings, satellites or widths. The structures were relaxed beforehand in our DFT code's HSE06. The runs have the one k-point (¼, ¼, ¼). The electron leaves the cell, and the hole's periodic images are removed by this study's own solution of Komsa and Pasquarello's model, with the layers' calculated optical permittivities. That leaves a lone hole at its nearest interface, with the thick layer on each side going on for ever, and with any layer of under 8.5 Å between them as it is. No layer has free carriers. The defect has the lowest form that a search found near its site, from starts that were built by rule or proposed by learned potentials. It's named as it was built, and its bonds show what it became. Only a few of the added and near atoms have a hole. Most near ones were picked for a bond to an added atom or for the largest change of their potential in our DFT code, so they aren't typical. Each charge has the spin that a search for lower electronic states found in our DFT code, and keeps it with the hole. Of the charges that stayed at the defect, those given are up to three that HSE06 has lowest as the Fermi level crosses the upper half of the gap of amorphous In₃GaZn₂O₈, with the one at its top, and the neutral one of a bare O vacancy. None under −4 was tried, and those over +4 only for some impurities and added protons. The defect's own images are removed by that model too, with static permittivities, and its cell is lined up with the clean stack at the far atoms. Each binding energy is calculated as a difference from the same line in a gas, and put on an absolute scale by the measured O 1s at 539.9 eV in H₂O (as given in Huang, J. Chem. Theory Comput., 20, 7990, 2024). A shift uses no measured value. The valence edge of amorphous In₃GaZn₂O₈ is its bulk's, at the layer's middle in the clean stack, in each functional's own bands, and a crystal's includes spin–orbit coupling. Its distance from this cell's last filled level is our DFT code's, with r²SCAN's for PBEsol. A measurement from the Fermi level is higher by that level's height over the edge. Against measurements, this study's HSE06 values (r²SCAN's at metals) were off on average by 0.32 eV (28.4%) in 55 shifts of atoms at interfaces or defects (with the right sign in 50 of the 51 of 0.3 eV or more), 0.33 eV (12.1%) in 16 shifts between layers (with the right sign in 16 of the 16 of 0.3 eV or more) and 0.42 eV (42% of a typical shift of 1 eV) in 38 lines counted from another element's or from a metal's Fermi level. Our marks are 25% with nine right signs in ten for each of the first two groups, and 0.5 eV for the third. By those, the first misses. Without GeO₂'s values, whose miss led us to change Ge's PAW file, the first group was 0.29 eV (26.6%) off, and the first misses. 49 more measured values have no calculated one. A measured peak's assignment to a bonding is itself often inferred, and some were measured on another shell, as Ga's and Ge's 3d. Of the shifts in the first two groups, O's 12 were 0.50 eV (32.1%) off. As a test of the frozen core, HSE06's shifts between gas molecules were set against all-electron ΔSCF in PySCF: O 1s was, on average over 15 shifts, 0.02 eV (1%) off. Each value is one atom's, in one small model, and atoms of one bonding differ by a few tenths of an eV in a glass. The core is frozen but for the hole."}], "members": [{"member": "25%: a vacancy of O, with F (built at O257), 0.8 Å into the amorphous InGa₃Zn₂O₈ from interface 1: O191, 3.0 Å from the defect's centre, with bonds to one Ga, one In and one Zn", "note": "With the defect in charge +1, 5 bonds beyond the defect's own atoms have formed or broken, so the changes include a rearrangement of the stack.", "HSE06": 0.43, "r²SCAN": 0.42, "PBEsol": 0.38}, {"member": "50%: a vacancy of O, with F (built at O257), 0.8 Å into the amorphous InGaZnO₄ from interface 1: O85, 3.8 Å from the defect's centre, with bonds to two Zn and one In", "note": "With the defect in charge +1, Zn57 lies 2.0 Å from its own site in the clean stack; 19 bonds beyond the defect's own atoms have formed or broken, so the changes include a rearrangement of the stack.", "HSE06": 0.53, "r²SCAN": 0.51, "PBEsol": 0.46}, {"member": "75%: a vacancy of O, with F (built at O257), 0.6 Å into the amorphous In₃GaZn₂O₈ from interface 1: O191, 3.0 Å from the defect's centre, with bonds to one Ga, one In and one Zn", "note": "With the defect in charge +1, 5 bonds beyond the defect's own atoms have formed or broken, so the changes include a rearrangement of the stack.", "HSE06": -0.4, "r²SCAN": -0.38, "PBEsol": -0.4}], "agreement": {"margin": 0.1, "all methods": {"on_each_member's_sign": {"agree": 3, "disagree": 0}, "on_each_pair's_order": {"agree": 2, "disagree": 0, "too_close_to_tell": 1}}, "r²SCAN against HSE06": {"on_each_member's_sign": {"agree": 3, "disagree": 0}, "on_each_pair's_order": {"agree": 2, "disagree": 0, "too_close_to_tell": 1}, "mean_difference": -0.00333, "mean_absolute_difference_as_percent_of_the_mean_size": 3.7, "mean_absolute_difference_in_changes_between_members_as_percent_of_their_mean_size": 4.3}, "PBEsol against HSE06": {"on_each_member's_sign": {"agree": 3, "disagree": 0}, "on_each_pair's_order": {"agree": 2, "disagree": 0, "too_close_to_tell": 1}, "mean_difference": -0.04, "mean_absolute_difference_as_percent_of_the_mean_size": 8.8, "mean_absolute_difference_in_changes_between_members_as_percent_of_their_mean_size": 7.5}}}, {"quantity": "the change that the defect makes in an atom's Zn 2p binding energy, in eV, with the defect in charge +1", "methods_and_checks": [{"for": ["25%: a vacancy of O, with F (built at O257), 0.8 Å into the amorphous InGa₃Zn₂O₈ from interface 1: Zn51, bonded to the added F, with bonds to three O and one F"], "about": "XPS binding energies by ΔSCF in VASP 6.6.1, with plane waves to 420 eV and PAW potentials, in the screened hybrid HSE06, the meta-GGA r²SCAN and the GGA PBEsol, each self-consistent. A binding energy is the total energy with one core electron taken from one atom, less the ground state's, with the atoms held. The valence electrons relax about the hole. The hole is spherical and has no spin, and the other core electrons are frozen, so there are no multiplets, spin–orbit splittings, satellites or widths. The structures were relaxed beforehand in our DFT code's HSE06. The runs have the one k-point (¼, ¼, ¼). The electron leaves the cell, and the hole's periodic images are removed by this study's own solution of Komsa and Pasquarello's model, with the layers' calculated optical permittivities. That leaves a lone hole at its nearest interface, with the thick layer on each side going on for ever, and with any layer of under 8.5 Å between them as it is. No layer has free carriers. The defect has the lowest form that a search found near its site, from starts that were built by rule or proposed by learned potentials. It's named as it was built, and its bonds show what it became. Only a few of the added and near atoms have a hole. Most near ones were picked for a bond to an added atom or for the largest change of their potential in our DFT code, so they aren't typical. Each charge has the spin that a search for lower electronic states found in our DFT code, and keeps it with the hole. Of the charges that stayed at the defect, those given are up to three that HSE06 has lowest as the Fermi level crosses the upper half of the gap of amorphous InGa₃Zn₂O₈, with the one at its top, and the neutral one of a bare O vacancy. None under −4 was tried, and those over +4 only for some impurities and added protons. The defect's own images are removed by that model too, with static permittivities, and its cell is lined up with the clean stack at the far atoms. Each binding energy is calculated as a difference from the same line in a gas, and put on an absolute scale by the measured Zn 2p₃/₂ at 1029.1 eV in Zn (as given in J. Chem. Phys., 68, 696, 1978). A shift uses no measured value. The valence edge of amorphous InGa₃Zn₂O₈ is its bulk's, at the layer's middle in the clean stack, in each functional's own bands, and a crystal's includes spin–orbit coupling. Its distance from this cell's last filled level is our DFT code's, with r²SCAN's for PBEsol. A measurement from the Fermi level is higher by that level's height over the edge. Against measurements, this study's HSE06 values (r²SCAN's at metals) were off on average by 0.32 eV (28.4%) in 55 shifts of atoms at interfaces or defects (with the right sign in 50 of the 51 of 0.3 eV or more), 0.33 eV (12.1%) in 16 shifts between layers (with the right sign in 16 of the 16 of 0.3 eV or more) and 0.42 eV (42% of a typical shift of 1 eV) in 38 lines counted from another element's or from a metal's Fermi level. Our marks are 25% with nine right signs in ten for each of the first two groups, and 0.5 eV for the third. By those, the first misses. Without GeO₂'s values, whose miss led us to change Ge's PAW file, the first group was 0.29 eV (26.6%) off, and the first misses. 49 more measured values have no calculated one. A measured peak's assignment to a bonding is itself often inferred, and some were measured on another shell, as Ga's and Ge's 3d. As a test of the frozen core, HSE06's shifts between gas molecules were set against all-electron ΔSCF in PySCF: Zn 2p was, on average over 2 shifts, 0.07 eV (5%) too small. Each value is one atom's, in one small model, and atoms of one bonding differ by a few tenths of an eV in a glass. The core is frozen but for the hole."}, {"for": ["50%: a vacancy of O, with F (built at O257), 0.8 Å into the amorphous InGaZnO₄ from interface 1: Zn57, 4.0 Å from the defect's centre, with bonds to four O"], "about": "XPS binding energies by ΔSCF in VASP 6.6.1, with plane waves to 420 eV and PAW potentials, in the screened hybrid HSE06, the meta-GGA r²SCAN and the GGA PBEsol, each self-consistent. A binding energy is the total energy with one core electron taken from one atom, less the ground state's, with the atoms held. The valence electrons relax about the hole. The hole is spherical and has no spin, and the other core electrons are frozen, so there are no multiplets, spin–orbit splittings, satellites or widths. The structures were relaxed beforehand in our DFT code's HSE06. The runs have the one k-point (¼, ¼, ¼). The electron leaves the cell, and the hole's periodic images are removed by this study's own solution of Komsa and Pasquarello's model, with the layers' calculated optical permittivities. That leaves a lone hole at its nearest interface, with the thick layer on each side going on for ever, and with any layer of under 8.5 Å between them as it is. No layer has free carriers. The defect has the lowest form that a search found near its site, from starts that were built by rule or proposed by learned potentials. It's named as it was built, and its bonds show what it became. Only a few of the added and near atoms have a hole. Most near ones were picked for a bond to an added atom or for the largest change of their potential in our DFT code, so they aren't typical. Each charge has the spin that a search for lower electronic states found in our DFT code, and keeps it with the hole. Of the charges that stayed at the defect, those given are up to three that HSE06 has lowest as the Fermi level crosses the upper half of the gap of amorphous InGaZnO₄, with the one at its top, and the neutral one of a bare O vacancy. None under −4 was tried, and those over +4 only for some impurities and added protons. The defect's own images are removed by that model too, with static permittivities, and its cell is lined up with the clean stack at the far atoms. Each binding energy is calculated as a difference from the same line in a gas, and put on an absolute scale by the measured Zn 2p₃/₂ at 1029.1 eV in Zn (as given in J. Chem. Phys., 68, 696, 1978). A shift uses no measured value. The valence edge of amorphous InGaZnO₄ is its bulk's, at the layer's middle in the clean stack, in each functional's own bands, and a crystal's includes spin–orbit coupling. Its distance from this cell's last filled level is our DFT code's, with r²SCAN's for PBEsol. A measurement from the Fermi level is higher by that level's height over the edge. Against measurements, this study's HSE06 values (r²SCAN's at metals) were off on average by 0.32 eV (28.4%) in 55 shifts of atoms at interfaces or defects (with the right sign in 50 of the 51 of 0.3 eV or more), 0.33 eV (12.1%) in 16 shifts between layers (with the right sign in 16 of the 16 of 0.3 eV or more) and 0.42 eV (42% of a typical shift of 1 eV) in 38 lines counted from another element's or from a metal's Fermi level. Our marks are 25% with nine right signs in ten for each of the first two groups, and 0.5 eV for the third. By those, the first misses. Without GeO₂'s values, whose miss led us to change Ge's PAW file, the first group was 0.29 eV (26.6%) off, and the first misses. 49 more measured values have no calculated one. A measured peak's assignment to a bonding is itself often inferred, and some were measured on another shell, as Ga's and Ge's 3d. As a test of the frozen core, HSE06's shifts between gas molecules were set against all-electron ΔSCF in PySCF: Zn 2p was, on average over 2 shifts, 0.07 eV (5%) too small. Each value is one atom's, in one small model, and atoms of one bonding differ by a few tenths of an eV in a glass. The core is frozen but for the hole."}, {"for": ["75%: a vacancy of O, with F (built at O257), 0.6 Å into the amorphous In₃GaZn₂O₈ from interface 1: Zn51, bonded to the added F, with bonds to three O and one F"], "about": "XPS binding energies by ΔSCF in VASP 6.6.1, with plane waves to 420 eV and PAW potentials, in the screened hybrid HSE06, the meta-GGA r²SCAN and the GGA PBEsol, each self-consistent. A binding energy is the total energy with one core electron taken from one atom, less the ground state's, with the atoms held. The valence electrons relax about the hole. The hole is spherical and has no spin, and the other core electrons are frozen, so there are no multiplets, spin–orbit splittings, satellites or widths. The structures were relaxed beforehand in our DFT code's HSE06. The runs have the one k-point (¼, ¼, ¼). The electron leaves the cell, and the hole's periodic images are removed by this study's own solution of Komsa and Pasquarello's model, with the layers' calculated optical permittivities. That leaves a lone hole at its nearest interface, with the thick layer on each side going on for ever, and with any layer of under 8.5 Å between them as it is. No layer has free carriers. The defect has the lowest form that a search found near its site, from starts that were built by rule or proposed by learned potentials. It's named as it was built, and its bonds show what it became. Only a few of the added and near atoms have a hole. Most near ones were picked for a bond to an added atom or for the largest change of their potential in our DFT code, so they aren't typical. Each charge has the spin that a search for lower electronic states found in our DFT code, and keeps it with the hole. Of the charges that stayed at the defect, those given are up to three that HSE06 has lowest as the Fermi level crosses the upper half of the gap of amorphous In₃GaZn₂O₈, with the one at its top, and the neutral one of a bare O vacancy. None under −4 was tried, and those over +4 only for some impurities and added protons. The defect's own images are removed by that model too, with static permittivities, and its cell is lined up with the clean stack at the far atoms. Each binding energy is calculated as a difference from the same line in a gas, and put on an absolute scale by the measured Zn 2p₃/₂ at 1029.1 eV in Zn (as given in J. Chem. Phys., 68, 696, 1978). A shift uses no measured value. The valence edge of amorphous In₃GaZn₂O₈ is its bulk's, at the layer's middle in the clean stack, in each functional's own bands, and a crystal's includes spin–orbit coupling. Its distance from this cell's last filled level is our DFT code's, with r²SCAN's for PBEsol. A measurement from the Fermi level is higher by that level's height over the edge. Against measurements, this study's HSE06 values (r²SCAN's at metals) were off on average by 0.32 eV (28.4%) in 55 shifts of atoms at interfaces or defects (with the right sign in 50 of the 51 of 0.3 eV or more), 0.33 eV (12.1%) in 16 shifts between layers (with the right sign in 16 of the 16 of 0.3 eV or more) and 0.42 eV (42% of a typical shift of 1 eV) in 38 lines counted from another element's or from a metal's Fermi level. Our marks are 25% with nine right signs in ten for each of the first two groups, and 0.5 eV for the third. By those, the first misses. Without GeO₂'s values, whose miss led us to change Ge's PAW file, the first group was 0.29 eV (26.6%) off, and the first misses. 49 more measured values have no calculated one. A measured peak's assignment to a bonding is itself often inferred, and some were measured on another shell, as Ga's and Ge's 3d. As a test of the frozen core, HSE06's shifts between gas molecules were set against all-electron ΔSCF in PySCF: Zn 2p was, on average over 2 shifts, 0.07 eV (5%) too small. Each value is one atom's, in one small model, and atoms of one bonding differ by a few tenths of an eV in a glass. The core is frozen but for the hole."}], "members": [{"member": "25%: a vacancy of O, with F (built at O257), 0.8 Å into the amorphous InGa₃Zn₂O₈ from interface 1: Zn51, bonded to the added F, with bonds to three O and one F", "note": "With the defect in charge +1, 5 bonds beyond the defect's own atoms have formed or broken, so the changes include a rearrangement of the stack.", "HSE06": 0.74, "r²SCAN": 0.71, "PBEsol": 0.62}, {"member": "50%: a vacancy of O, with F (built at O257), 0.8 Å into the amorphous InGaZnO₄ from interface 1: Zn57, 4.0 Å from the defect's centre, with bonds to four O", "note": "With the defect in charge +1, Zn57 lies 2.0 Å from its own site in the clean stack; 19 bonds beyond the defect's own atoms have formed or broken, so the changes include a rearrangement of the stack.", "HSE06": 0.25, "r²SCAN": 0.23, "PBEsol": 0.26}, {"member": "75%: a vacancy of O, with F (built at O257), 0.6 Å into the amorphous In₃GaZn₂O₈ from interface 1: Zn51, bonded to the added F, with bonds to three O and one F", "note": "With the defect in charge +1, 5 bonds beyond the defect's own atoms have formed or broken, so the changes include a rearrangement of the stack.", "HSE06": 0.73, "r²SCAN": 0.7, "PBEsol": 0.62}], "agreement": {"margin": 0.1, "all methods": {"on_each_member's_sign": {"agree": 3, "disagree": 0}, "on_each_pair's_order": {"agree": 2, "disagree": 0, "too_close_to_tell": 1}}, "r²SCAN against HSE06": {"on_each_member's_sign": {"agree": 3, "disagree": 0}, "on_each_pair's_order": {"agree": 2, "disagree": 0, "too_close_to_tell": 1}, "mean_difference": -0.0267, "mean_absolute_difference_as_percent_of_the_mean_size": 4.7, "mean_absolute_difference_in_changes_between_members_as_percent_of_their_mean_size": 2.0}, "PBEsol against HSE06": {"on_each_member's_sign": {"agree": 3, "disagree": 0}, "on_each_pair's_order": {"agree": 2, "disagree": 0, "too_close_to_tell": 1}, "mean_difference": -0.0733, "mean_absolute_difference_as_percent_of_the_mean_size": 14.0, "mean_absolute_difference_in_changes_between_members_as_percent_of_their_mean_size": 26.5}}}, {"quantity": "the change that the defect makes in an atom's Hf 4f binding energy, in eV, with the defect in charge +1", "methods_and_checks": [{"for": ["50%: a vacancy of O, with F (built at O257), 0.8 Å into the amorphous InGaZnO₄ from interface 1: Hf174, bonded to the added F, with bonds to four O and one F"], "about": "XPS binding energies by ΔSCF in VASP 6.6.1, with plane waves to 420 eV and PAW potentials, in the screened hybrid HSE06, the meta-GGA r²SCAN and the GGA PBEsol, each self-consistent. A binding energy is the total energy with one core electron taken from one atom, less the ground state's, with the atoms held. The valence electrons relax about the hole. The hole is spherical and has no spin, and the other core electrons are frozen, so there are no multiplets, spin–orbit splittings, satellites or widths. The structures were relaxed beforehand in our DFT code's HSE06. The runs have the one k-point (¼, ¼, ¼). The electron leaves the cell, and the hole's periodic images are removed by this study's own solution of Komsa and Pasquarello's model, with the layers' calculated optical permittivities. That leaves a lone hole at its nearest interface, with the thick layer on each side going on for ever, and with any layer of under 8.5 Å between them as it is. No layer has free carriers. The defect has the lowest form that a search found near its site, from starts that were built by rule or proposed by learned potentials. It's named as it was built, and its bonds show what it became. Only a few of the added and near atoms have a hole. Most near ones were picked for a bond to an added atom or for the largest change of their potential in our DFT code, so they aren't typical. Each charge has the spin that a search for lower electronic states found in our DFT code, and keeps it with the hole. Of the charges that stayed at the defect, those given are up to three that HSE06 has lowest as the Fermi level crosses the upper half of the gap of amorphous InGaZnO₄, with the one at its top, and the neutral one of a bare O vacancy. None under −4 was tried, and those over +4 only for some impurities and added protons. The defect's own images are removed by that model too, with static permittivities, and its cell is lined up with the clean stack at the far atoms. Each binding energy is calculated as a difference from the same line in a gas. A shift uses no measured value. The valence edge of amorphous InGaZnO₄ is its bulk's, at the layer's middle in the clean stack, in each functional's own bands, and a crystal's includes spin–orbit coupling. Its distance from this cell's last filled level is our DFT code's, with r²SCAN's for PBEsol. A measurement from the Fermi level is higher by that level's height over the edge. Against measurements, this study's HSE06 values (r²SCAN's at metals) were off on average by 0.32 eV (28.4%) in 55 shifts of atoms at interfaces or defects (with the right sign in 50 of the 51 of 0.3 eV or more), 0.33 eV (12.1%) in 16 shifts between layers (with the right sign in 16 of the 16 of 0.3 eV or more) and 0.42 eV (42% of a typical shift of 1 eV) in 38 lines counted from another element's or from a metal's Fermi level. Our marks are 25% with nine right signs in ten for each of the first two groups, and 0.5 eV for the third. By those, the first misses. Without GeO₂'s values, whose miss led us to change Ge's PAW file, the first group was 0.29 eV (26.6%) off, and the first misses. 49 more measured values have no calculated one. A measured peak's assignment to a bonding is itself often inferred, and some were measured on another shell, as Ga's and Ge's 3d. As a test of the frozen core, HSE06's shifts between gas molecules were set against all-electron ΔSCF in PySCF: Hf 4f was, on average over 3 shifts, 0.29 eV (21%) too large. Each value is one atom's, in one small model, and atoms of one bonding differ by a few tenths of an eV in a glass. The core is frozen but for the hole."}, {"for": ["75%: a vacancy of O, with F (built at O257), 0.6 Å into the amorphous In₃GaZn₂O₈ from interface 1: Hf174, bonded to the added F, with bonds to five O and one F"], "about": "XPS binding energies by ΔSCF in VASP 6.6.1, with plane waves to 420 eV and PAW potentials, in the screened hybrid HSE06, the meta-GGA r²SCAN and the GGA PBEsol, each self-consistent. A binding energy is the total energy with one core electron taken from one atom, less the ground state's, with the atoms held. The valence electrons relax about the hole. The hole is spherical and has no spin, and the other core electrons are frozen, so there are no multiplets, spin–orbit splittings, satellites or widths. The structures were relaxed beforehand in our DFT code's HSE06. The runs have the one k-point (¼, ¼, ¼). The electron leaves the cell, and the hole's periodic images are removed by this study's own solution of Komsa and Pasquarello's model, with the layers' calculated optical permittivities. That leaves a lone hole at its nearest interface, with the thick layer on each side going on for ever, and with any layer of under 8.5 Å between them as it is. No layer has free carriers. The defect has the lowest form that a search found near its site, from starts that were built by rule or proposed by learned potentials. It's named as it was built, and its bonds show what it became. Only a few of the added and near atoms have a hole. Most near ones were picked for a bond to an added atom or for the largest change of their potential in our DFT code, so they aren't typical. Each charge has the spin that a search for lower electronic states found in our DFT code, and keeps it with the hole. Of the charges that stayed at the defect, those given are up to three that HSE06 has lowest as the Fermi level crosses the upper half of the gap of amorphous In₃GaZn₂O₈, with the one at its top, and the neutral one of a bare O vacancy. None under −4 was tried, and those over +4 only for some impurities and added protons. The defect's own images are removed by that model too, with static permittivities, and its cell is lined up with the clean stack at the far atoms. Each binding energy is calculated as a difference from the same line in a gas. A shift uses no measured value. The valence edge of amorphous In₃GaZn₂O₈ is its bulk's, at the layer's middle in the clean stack, in each functional's own bands, and a crystal's includes spin–orbit coupling. Its distance from this cell's last filled level is our DFT code's, with r²SCAN's for PBEsol. A measurement from the Fermi level is higher by that level's height over the edge. Against measurements, this study's HSE06 values (r²SCAN's at metals) were off on average by 0.32 eV (28.4%) in 55 shifts of atoms at interfaces or defects (with the right sign in 50 of the 51 of 0.3 eV or more), 0.33 eV (12.1%) in 16 shifts between layers (with the right sign in 16 of the 16 of 0.3 eV or more) and 0.42 eV (42% of a typical shift of 1 eV) in 38 lines counted from another element's or from a metal's Fermi level. Our marks are 25% with nine right signs in ten for each of the first two groups, and 0.5 eV for the third. By those, the first misses. Without GeO₂'s values, whose miss led us to change Ge's PAW file, the first group was 0.29 eV (26.6%) off, and the first misses. 49 more measured values have no calculated one. A measured peak's assignment to a bonding is itself often inferred, and some were measured on another shell, as Ga's and Ge's 3d. As a test of the frozen core, HSE06's shifts between gas molecules were set against all-electron ΔSCF in PySCF: Hf 4f was, on average over 3 shifts, 0.29 eV (21%) too large. Each value is one atom's, in one small model, and atoms of one bonding differ by a few tenths of an eV in a glass. The core is frozen but for the hole."}], "members": [{"member": "50%: a vacancy of O, with F (built at O257), 0.8 Å into the amorphous InGaZnO₄ from interface 1: Hf174, bonded to the added F, with bonds to four O and one F", "note": "With the defect in charge +1, Zn57 lies 2.0 Å from its own site in the clean stack; 19 bonds beyond the defect's own atoms have formed or broken, so the changes include a rearrangement of the stack.", "HSE06": 0.37, "r²SCAN": 0.33, "PBEsol": 0.3}, {"member": "75%: a vacancy of O, with F (built at O257), 0.6 Å into the amorphous In₃GaZn₂O₈ from interface 1: Hf174, bonded to the added F, with bonds to five O and one F", "note": "With the defect in charge +1, 5 bonds beyond the defect's own atoms have formed or broken, so the changes include a rearrangement of the stack.", "HSE06": 0.42, "r²SCAN": 0.4, "PBEsol": 0.37}], "agreement": {"margin": 0.1, "all methods": {"on_each_member's_sign": {"agree": 2, "disagree": 0}, "on_each_pair's_order": {"agree": 0, "disagree": 0, "too_close_to_tell": 1}}, "r²SCAN against HSE06": {"on_each_member's_sign": {"agree": 2, "disagree": 0}, "on_each_pair's_order": {"agree": 0, "disagree": 0, "too_close_to_tell": 1}, "mean_difference": -0.03, "mean_absolute_difference_as_percent_of_the_mean_size": 7.6, "mean_absolute_difference_in_changes_between_members_as_percent_of_their_mean_size": null}, "PBEsol against HSE06": {"on_each_member's_sign": {"agree": 2, "disagree": 0}, "on_each_pair's_order": {"agree": 0, "disagree": 0, "too_close_to_tell": 1}, "mean_difference": -0.06, "mean_absolute_difference_as_percent_of_the_mean_size": 15.2, "mean_absolute_difference_in_changes_between_members_as_percent_of_their_mean_size": null}}}]}